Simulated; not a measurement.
{"formula": "MgCd2Te3", "space_group": "Cc", "property": "point defect", "of": {"defect": "Cd on Mg's site"}, "method": {"name": "HSE06 supercell at one k-point, with the atoms held where r²SCAN+rVV10 left them after a search in PBEsol, and corrected for its size", "program": "VASP 6.6.1, with our DFT code for the band gap and the permittivities, and pydefect 0.10.1 for the correction", "known_error": "This sort of defect wasn't checked systematically, but donors' levels deeper than 0.1 eV were 0.3 eV from measured ones on average, and anion vacancies' 0.5 eV."}, "notes": ["Charges from +2 to −2 were calculated, in a supercell of 48 atoms whose images lie 12.1 Å apart. There, at one mean-value k-point, away from Γ, VASP relaxed 16 defect structures with PBEsol, and then, with r²SCAN+rVV10, the best at each charge that the defect held. A relaxation stops, often at its first step in the second functional, once it is predicted to gain under 4 meV more in the first or 8 meV in the second, and that gain is counted. One that runs out of steps may have up to 50 meV left. The size correction (after Kumagai and Oba) uses a static permittivity of 9.1 to 9.2 by axis.", "An electron that might trap itself beside it wasn't sought. Only the nearest neighbours are listed, so longer bonds may be left out.", "The remaining notes are on the crystal's structure and ground state.", "The gap in r²SCAN+rVV10 is typically 20 to 30% too narrow, by our tests.", "With spin–orbit coupling a gap in r²SCAN+rVV10 is usually too narrow, so it needn't be nearer the real one than the gap without."], "structure": {"cell": {"a": 7.946, "b": 13.766, "c": 7.953, "beta": 109.47}, "sites": [["Mg", "4a", 0, 0.0829, 0], ["Cd", "4a", 0.0007, 0.2493, 0.5018], ["Cd", "4a", 0.0013, 0.4166, 0.0012], ["Te", "4a", 0.3715, 0.0836, 0.1244], ["Te", "4a", 0.3776, 0.2522, 0.6251], ["Te", "4a", 0.3784, 0.4189, 0.1291]], "relaxed_in": "r²SCAN+rVV10", "starting_structure": "a calculated one from the Alexandria database"}, "values": {"host_band_gap_eV": 2.15, "stable_charges": [0], "transition_levels": []}, "ground_state": {"method": "r²SCAN+rVV10", "program": "our DFT code", "energy_above_hull_meV_per_atom": 2, "magnetic_order": "none"}, "notes_on_the_results": {"notes": ["VASP then ran HSE06 on one of the defect's structures and on the perfect cell, with the atoms held. Those are the states that were stable in r²SCAN or might become so, and the hybrid hasn't tested any other charge. The valence-band top is the perfect cell's highest level, moved by r²SCAN's step from its k-point to the true top, and the gap of 2.1 eV is HSE06's by our DFT code. These values leave out spin–orbit coupling, which narrows the ground state's gap by 0.26 eV.", "The defect is neutral at every Fermi level, with no level found in the gap. No positive state was found to be stable in the gap. No negative state was found to be stable in the gap.", "Counting from the valence-band top, the study from r²SCAN+rVV10's energies, in the same gap, has no level in the gap.", "At a charge of 0, it has 4 Te at 2.83 Å, where Mg had 4 Te at 2.78 Å."]}, "run_times": {"this_property": ["Our DFT code, r²SCAN single point, 2 runs (12 atoms): 16 s (3×3×3 k-mesh) and 43 s (96 k-points) on 4 vCPUs (Intel Xeon 6975P-C).", "Our DFT code, r²SCAN single point with band energies, 3 runs (12 atoms): from 18 s (3×3×3 k-mesh, bands at 5 k-points) to 40 s (3×3×3 k-mesh, bands at 80 k-points) on 4 vCPUs, summing to 88 s.", "Our DFT code, HSE06 single point (12 atoms, 3×3×3 k-mesh): 2.4 min on 16 vCPUs (AMD EPYC).", "Our DFT code, r²SCAN DFPT Γ-point phonons, permittivity and Born charges with their ground state (12 atoms, 36 k-points, 180-point k-mesh for the density and further k-points of its own for the field's response): 11 s on one H100 GPU.", "pydefect, finite-size charge corrections, 13 runs: 2 to 3 s each on 4 vCPUs (AMD EPYC), summing to 35 s.", "Its runs, timed or not, include those on the perfect crystal, and the semilocal search for the defect's structures."]}}